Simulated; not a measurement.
{"material": "amorphous SiO₂/largely crystalline HfO₂ with an oxide layer of 75% Pb and 25% Sm", "family": "dipole layers between amorphous silica and largely crystalline hafnia", "design": {"dopant": "Pb", "codopant": "Sm", "share": 25}, "added_cations_1e14_per_cm2": {"Pb": 5.44, "Sm": 1.81}, "method": "Learned potentials made this structure. NEP89 quenched the two films, and PET-MAD relaxed them, and then, with every mass set to 25 u, melted the middle of the stack at 5000 K, held it at 3200 K for 4.5 ps, cooled it to 1400 K in 9 ps and then to 100 K, and relaxed it. r²SCAN in our DFT code at 500 eV (PAW, Γ point, dipole correction) then relaxed it for up to 12 steps, towards 0.12 eV/Å. Atoms tagged 0 stayed where the potentials put them, and those tagged 2 moved as one body. The undoped stacks' and crystalline oxides' values were calculated beforehand in our DFT code, with the same PAW files. A threshold shift is the vacuum step of a blank, which is the same stack with a layer of HfO₂, less this stack's. The learned potential is poor for open 4f shells, so it melted Y in place of Sm, and only the DFT relaxation tells the two apart. There Sm is trivalent, with its 4f electrons held in the core, so their levels are left out of the gap.", "check_against_measurements": "This method missed its check: for six elements, differences between mean shifts were 0.32 V off, where 0.25 was allowed and predicting no change gives 0.44. That supports a large change's direction, and not its size. The other quantities are unchecked. No measured shift was compared for Pb. No measured shift was compared for Sm.", "limits": "There is no silicon channel, gate metal or fixed charge, and the layer was put at the interface by hand. The potentials have no explicit long-range electrostatics. PET-MAD's energies favour large dipoles more than r²SCAN's do, so it probably exaggerates differences between layers. The slab's free faces can set its gap. The melt's height is fixed by an assumed volume for each oxide, which the added thickness mostly repeats.", "note": "This is one small glass. Its step scatters from glass to glass by 0.6 to 1.2 V, depending on the layer, so only the mean of many is a prediction. A state's shares are as our DFT code divides it among the atoms, and another division would give other shares.", "caution": "Some of these results are doubtful; see the notes after them.", "zero_of_the_shifts": "The blank only adds HfO₂ to HfO₂, which should shift nothing, yet its vacuum step lies 0.26 ± 0.05 V from that of the stack with no layer, for an unknown cause. So the zero of these shifts is unsure by about that much, and those from the blank were mostly more negative than the measured ones.", "threshold_shift_of_all_cells_V": {"mean": -0.701, "standard_error": 0.072, "cells": 126, "mean_from_the_stack_with_no_layer": -0.436}, "r2SCAN": {"vacuum_step_hafnia_less_silica_eV": -1.233, "slab_gap_eV": 3.716, "highest_filled_state_shares": {"O": 0.74, "Si": 0.01, "Hf": 0.02, "Sm": 0.02, "Pb": 0.22}, "lowest_empty_state_shares": {"O": 0.41, "Si": 0.01, "Hf": 0.07, "Sm": 0.0, "Pb": 0.51}, "threshold_shift_V": -0.411, "largest_force_left_eV_per_angstrom": 0.086, "dopants": {"Pb": {"effective_coordination_number": 3.78, "oxygen_bond_angstrom": 2.387, "share_of_its_oxygens_on_Si": 0.41, "share_of_its_oxygens_on_Hf": 0.59}, "Sm": {"effective_coordination_number": 4.71, "oxygen_bond_angstrom": 2.275, "share_of_its_oxygens_on_Si": 0.78, "share_of_its_oxygens_on_Hf": 0.22}}, "Si_O_Si_bridges": 43, "oxygens_on_one_Si": 10, "O_O_bonds": 0}, "structure_from_the_learned_potentials": {"cell_angstrom": [10.5, 10.5, 29.0], "elements": "O Si Si O O Si Si O O Si O O Si O O O O O Si O O O O O O O O O Si O O Si O O O Si Si O O O Si O O O Si O O Si O O Si Si Si O Si O O O O Si O O Si Si Si O Si Si O O O O O O Hf O Hf Hf O O O O Hf Hf O Hf O O O O O O Hf Hf O O Hf Hf O O Hf O O Hf Hf O O O O Hf Hf O O Hf O O Hf O O O O O Hf O O Hf O Hf O Hf O O O O Hf O O O Hf O O O O Hf Sm Pb O O O O Pb Pb Pb O O Sm O Pb Pb O O", "tags": "01110100000101101000111101010101000000001111011110100011100101011101100111221122212122111222121122112212222111121121112212121211122222121122112111111111111111111", "positions_angstrom": [[0.079, 10.281, 7.375], [0.535, 4.198, 13.018], [6.795, 6.196, 10.014], [1.24, 3.618, 9.542], [1.404, 2.57, 7.171], [6.047, 3.825, 8.602], [5.028, 10.358, 6.739], [2.867, 2.865, 5.061], [10.083, 4.404, 7.394], [9.795, 4.608, 5.783], [2.537, 8.238, 8.143], [5.724, 6.284, 11.231], [1.362, 2.436, 5.549], [8.124, 7.084, 10.584], [4.589, 0.429, 10.726], [9.0, 10.304, 5.216], [6.564, 7.364, 8.838], [5.268, 10.115, 8.318], [1.043, 3.939, 7.971], [8.203, 4.44, 5.432], [8.726, 9.096, 8.782], [4.822, 8.28, 12.832], [1.728, 1.114, 10.362], [0.707, 9.291, 9.733], [4.459, 1.349, 6.435], [3.168, 6.424, 11.68], [0.972, 0.906, 5.159], [4.324, 8.373, 10.271], [0.024, 10.211, 5.737], [1.192, 2.997, 12.104], [4.045, 9.175, 6.206], [4.907, 2.066, 10.848], [6.815, 3.069, 7.215], [0.403, 8.743, 5.216], [2.076, 5.134, 7.576], [9.358, 0.05, 8.427], [3.682, 5.298, 7.798], [0.218, 3.483, 5.022], [10.279, 6.094, 5.333], [7.656, 1.917, 5.096], [4.511, 7.342, 11.568], [2.474, 5.711, 19.318], [3.076, 0.498, 13.516], [3.515, 2.9, 10.842], [0.621, 7.326, 5.956], [0.632, 5.549, 12.144], [5.719, 2.062, 12.233], [5.178, 9.675, 9.858], [6.721, 9.481, 10.406], [2.228, 7.192, 5.745], [1.561, 6.764, 11.599], [4.264, 2.882, 5.907], [7.805, 0.562, 5.961], [8.265, 0.832, 7.506], [0.438, 0.16, 10.577], [5.73, 2.525, 9.522], [4.802, 5.011, 9.005], [6.435, 10.212, 5.956], [4.238, 3.925, 7.164], [7.159, 0.682, 15.278], [4.31, 6.599, 7.044], [7.184, 4.738, 9.392], [3.308, 7.849, 6.754], [1.919, 2.681, 10.701], [1.095, 7.969, 8.842], [9.712, 0.888, 9.737], [7.058, 3.302, 5.644], [7.63, 8.34, 9.644], [1.191, 6.84, 9.994], [5.545, 3.432, 5.027], [0.199, 7.421, 7.54], [10.469, 0.086, 12.095], [10.079, 7.27, 20.209], [7.486, 8.748, 18.821], [4.304, 3.739, 22.452], [0.422, 3.741, 23.926], [5.844, 9.211, 19.932], [0.704, 0.208, 16.928], [5.72, 5.494, 21.969], [3.19, 5.488, 22.164], [2.864, 0.237, 23.974], [7.65, 6.116, 19.191], [6.968, 1.988, 23.552], [0.522, 5.347, 19.769], [8.442, 5.489, 22.164], [6.969, 8.987, 23.552], [4.205, 2.109, 18.23], [8.367, 7.116, 16.331], [7.102, 0.366, 20.246], [8.114, 7.237, 23.976], [5.673, 3.742, 23.924], [5.717, 1.991, 21.967], [3.31, 3.916, 18.564], [1.719, 8.986, 23.554], [4.918, 5.404, 18.236], [9.687, 1.537, 18.004], [1.719, 5.487, 23.555], [4.306, 7.239, 22.453], [9.948, 9.214, 18.134], [7.29, 0.019, 13.777], [1.719, 1.988, 23.552], [0.423, 0.241, 23.926], [0.569, 1.669, 15.536], [9.556, 3.738, 22.452], [9.555, 7.24, 22.452], [0.422, 7.243, 23.928], [0.468, 1.992, 21.969], [8.075, 10.324, 16.318], [9.67, 0.229, 20.342], [8.854, 7.266, 18.185], [3.64, 7.278, 18.545], [3.191, 8.988, 22.164], [9.817, 3.78, 20.344], [6.138, 5.189, 19.884], [8.114, 0.237, 23.975], [4.515, 0.212, 20.335], [0.578, 9.168, 19.844], [3.431, 7.088, 16.54], [2.864, 7.235, 23.977], [3.19, 1.99, 22.163], [1.435, 4.341, 14.36], [8.441, 8.989, 22.164], [4.509, 0.338, 17.256], [2.865, 3.738, 23.978], [1.366, 0.443, 19.009], [9.554, 0.239, 22.451], [7.664, 2.21, 15.041], [5.738, 1.91, 19.802], [5.501, 0.503, 15.484], [4.304, 0.239, 22.451], [5.672, 0.243, 23.925], [0.47, 5.493, 21.97], [8.441, 1.99, 22.162], [5.672, 7.242, 23.928], [8.219, 0.119, 18.514], [0.469, 8.992, 21.968], [2.671, 0.248, 16.544], [0.367, 9.304, 15.518], [6.969, 5.487, 23.554], [5.719, 8.992, 21.969], [4.887, 7.298, 20.242], [2.973, 4.38, 16.632], [8.115, 3.737, 23.977], [0.19, 1.977, 19.74], [1.323, 9.838, 13.6], [4.813, 5.529, 15.909], [9.55, 3.75, 13.487], [10.396, 5.856, 17.97], [2.117, 8.326, 19.067], [4.462, 3.708, 20.326], [8.807, 8.49, 14.734], [9.477, 3.32, 15.823], [1.351, 6.11, 15.983], [4.751, 9.051, 18.163], [1.316, 8.045, 12.512], [5.07, 10.415, 13.126], [6.972, 3.442, 19.645], [2.695, 2.41, 14.915], [8.173, 1.961, 12.569], [6.398, 0.946, 18.009], [1.463, 3.395, 19.07]]}, "structure_after_r2SCAN": {"cell_angstrom": [10.5, 10.5, 29.0], "elements": "O Si Si O O Si Si O O Si O O Si O O O O O Si O O O O O O O O O Si O O Si O O O Si Si O O O Si O O O Si O O Si O O Si Si Si O Si O O O O Si O O Si Si Si O Si Si O O O O O O Hf O Hf Hf O O O O Hf Hf O Hf O O O O O O Hf Hf O O Hf Hf O O Hf O O Hf Hf O O O O Hf Hf O O Hf O O Hf O O O O O Hf O O Hf O Hf O Hf O O O O Hf O O O Hf O O O O Hf Sm Pb O O O O Pb Pb Pb O O Sm O Pb Pb O O", "tags": "01110100000101101000111101010101000000001111011110100011100101011101100111221122212122111222121122112212222111121121112212121211122222121122112111111111111111111", "positions_angstrom": [[0.079, 10.281, 7.375], [0.666, 4.157, 13.013], [6.837, 6.171, 9.968], [1.287, 3.604, 9.534], [1.404, 2.57, 7.171], [6.045, 3.813, 8.587], [5.028, 10.358, 6.739], [2.867, 2.865, 5.061], [10.083, 4.404, 7.394], [9.795, 4.608, 5.783], [2.537, 8.238, 8.143], [5.763, 6.237, 11.174], [1.362, 2.436, 5.549], [8.156, 7.059, 10.555], [4.604, 0.404, 10.695], [9.0, 10.304, 5.216], [6.597, 7.357, 8.811], [5.268, 10.115, 8.318], [1.043, 3.939, 7.971], [8.203, 4.44, 5.432], [8.724, 9.107, 8.797], [4.824, 8.131, 12.823], [1.778, 1.094, 10.304], [0.705, 9.278, 9.716], [4.459, 1.349, 6.435], [3.196, 6.328, 11.572], [0.972, 0.906, 5.159], [4.338, 8.332, 10.252], [0.024, 10.211, 5.737], [1.289, 2.961, 12.078], [4.045, 9.175, 6.206], [4.977, 2.024, 10.83], [6.815, 3.069, 7.215], [0.403, 8.743, 5.216], [2.076, 5.134, 7.576], [9.358, 0.05, 8.427], [3.682, 5.298, 7.798], [0.218, 3.483, 5.022], [10.279, 6.094, 5.333], [7.656, 1.917, 5.096], [4.527, 7.26, 11.518], [2.924, 5.684, 19.245], [3.371, 0.53, 13.455], [3.586, 2.865, 10.834], [0.621, 7.326, 5.956], [0.707, 5.523, 12.16], [5.87, 2.008, 12.157], [5.174, 9.647, 9.844], [6.712, 9.441, 10.427], [2.228, 7.192, 5.745], [1.605, 6.732, 11.556], [4.264, 2.882, 5.907], [7.805, 0.562, 5.961], [8.265, 0.832, 7.506], [0.472, 0.165, 10.537], [5.743, 2.496, 9.475], [4.805, 5.006, 8.998], [6.435, 10.212, 5.956], [4.238, 3.925, 7.164], [7.535, 0.537, 15.198], [4.31, 6.599, 7.044], [7.21, 4.719, 9.341], [3.308, 7.849, 6.754], [1.995, 2.655, 10.667], [1.096, 7.954, 8.837], [9.742, 0.904, 9.715], [7.058, 3.302, 5.644], [7.643, 8.324, 9.646], [1.185, 6.807, 9.964], [5.545, 3.432, 5.027], [0.199, 7.421, 7.54], [10.509, 0.127, 12.057], [10.538, 7.234, 20.13], [7.908, 8.716, 18.737], [4.79, 3.711, 22.355], [0.908, 3.714, 23.829], [6.274, 9.183, 19.832], [1.114, 0.107, 16.86], [6.205, 5.466, 21.872], [3.676, 5.461, 22.067], [3.35, 0.21, 23.878], [8.104, 6.118, 19.191], [7.453, 1.96, 23.455], [0.977, 5.314, 19.669], [8.927, 5.462, 22.067], [7.454, 8.96, 23.455], [4.644, 2.104, 18.136], [8.71, 7.044, 16.303], [7.548, 0.352, 20.152], [8.599, 7.21, 23.879], [6.159, 3.714, 23.827], [6.202, 1.964, 21.87], [3.75, 3.902, 18.462], [2.205, 8.959, 23.457], [5.365, 5.387, 18.139], [10.141, 1.475, 17.901], [2.204, 5.46, 23.458], [4.791, 7.212, 22.356], [10.356, 9.17, 18.08], [7.655, -0.132, 13.703], [2.204, 1.96, 23.455], [0.908, 0.214, 23.828], [0.89, 1.44, 15.331], [10.041, 3.711, 22.355], [10.04, 7.213, 22.355], [0.908, 7.216, 23.831], [0.954, 1.965, 21.872], [8.487, 10.215, 16.233], [10.122, 0.2, 20.252], [9.283, 7.232, 18.13], [4.065, 7.253, 18.436], [3.677, 8.96, 22.067], [10.278, 3.745, 20.248], [6.57, 5.165, 19.785], [8.6, 0.21, 23.878], [4.961, 0.197, 20.238], [1.029, 9.131, 19.76], [3.888, 7.041, 16.445], [3.349, 7.208, 23.88], [3.676, 1.963, 22.066], [1.572, 4.257, 14.354], [8.926, 8.962, 22.067], [4.906, 0.312, 17.203], [3.35, 3.71, 23.881], [1.817, 0.4, 18.943], [10.04, 0.212, 22.354], [7.995, 2.072, 14.962], [6.184, 1.9, 19.701], [5.885, 0.357, 15.432], [4.789, 0.212, 22.354], [6.158, 0.215, 23.828], [0.955, 5.466, 21.873], [8.926, 1.962, 22.065], [6.158, 7.214, 23.831], [8.648, 0.074, 18.436], [0.954, 8.964, 21.871], [3.07, 0.266, 16.469], [0.797, 9.114, 15.555], [7.455, 5.46, 23.457], [6.205, 8.964, 21.872], [5.307, 7.278, 20.149], [3.39, 4.37, 16.543], [8.6, 3.71, 23.88], [0.643, 1.945, 19.64], [1.519, 9.92, 13.56], [5.273, 5.472, 15.823], [9.685, 3.701, 13.467], [10.843, 5.847, 17.875], [2.48, 8.274, 18.831], [4.911, 3.683, 20.232], [9.207, 8.365, 14.697], [9.822, 3.174, 15.761], [1.769, 6.129, 15.89], [5.146, 9.023, 18.092], [1.415, 8.046, 12.428], [5.373, 10.282, 13.072], [7.403, 3.429, 19.489], [3.008, 2.372, 14.818], [8.408, 1.919, 12.498], [6.808, 0.876, 17.926], [1.906, 3.365, 18.956]]}, "notes_on_the_results": {"known_limit": "Where our DFT code holds a lanthanide's 4f shell in the core, it uses pslibrary's PAW files with an added f projector. That projector was set by agreement with VASP, so a repeat in VASP isn't wholly independent. "}, "run_times": ["melt and quench of 2 cells with the learned potential PET-MAD, 64 runs (161 atoms): 2,015 to 6,331 s each on 4 vCPUs (AMD EPYC, Intel Xeon).", "r²SCAN relaxation in our DFT code, 127 runs (161 atoms): 126 to 974 s each on 16 vCPUs (AMD EPYC, Intel Xeon).", "HSE06 single point in our DFT code, 4 runs (161 atoms): 677 to 1,255 s each on 16 vCPUs (AMD EPYC, Intel Xeon)."]}